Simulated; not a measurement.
{"formula": "Ta4AlC3", "space_group": "P6_3/mmc", "property": "relaxed structure and ground state", "method": {"name": "revPBE+D3", "program": "dft", "in_general": "The crystal is relaxed with density functional theory in a plane-wave PAW code, using revPBE+D3, with spin. That is revPBE, a GGA functional, with the D3(BJ) correction for dispersion forces. DFT starts from a learned potential's guess (PET-MAD or PET-OMat) where that lies near the starting structure, and from the starting structure too where the guess goes far. A few collinear magnetic orders are tried wherever a moment survives, and the relaxation keeps the starting symmetry unless such an order lowers it. All this is at 0 K, for perfectly ordered crystals, without zero-point energy, spin–orbit coupling or a Hubbard U.", "caveats": ["Two forms have this group. This is α, of the Ti₄AlN₃ type, and β is calculated apart."]}, "structure": {"cell": {"a": 3.103, "c": 23.93}, "sites": [["Ta", "4e", 0, 0, 0.1584], ["Ta", "4f", "1/3", "2/3", 0.0553], ["Al", "2c", "1/3", "2/3", 0.25], ["C", "2a", 0, 0, 0], ["C", "4f", "1/3", "2/3", 0.6084]], "relaxed_in": "revPBE+D3", "starting_structure": "a measured one from the Crystallography Open Database", "before_relaxation": {"space_group": "P6_3/mmc", "cell": {"a": 3.112, "c": 24.111}, "sites": [["Ta", "4e", 0, 0, 0.158], ["Ta", "4f", "1/3", "2/3", 0.0548], ["Al", "2c", "1/3", "2/3", 0.25], ["C", "2a", 0, 0, 0], ["C", "4f", "1/3", "2/3", 0.6079]]}}, "values": {"volume_Å3_per_atom": 12.47, "density_g_per_cm3": 13.1, "formation_energy_eV_per_atom": -0.638, "band_gap_eV": 0.0, "magnetic_order": "none"}, "measured": ["Measured at an unlisted temperature: a = 3.112 Å and c = 24.111 Å (Etzkorn et al., Inorganic Chemistry, 2007; COD 4307746). The relaxed volume is 1.3% smaller. In the measured cell, the relaxed fractional coordinates put every atom within 0.02 Å of its measured place."], "notes_on_the_results": {"notes": ["Relaxed Ta₄AlC₃: space group P6_3/mmc, 16 atoms in the primitive cell, 12.47 Å³ per atom, 13.10 g/cm³", "Neighbours: Ta1 has 3 C at 2.15 Å, 3 Al at 2.83 Å and 9 Ta (3 at 3.05 and 6 at 3.10 Å). Ta2 has 6 C (3 at 2.20 and 3 at 2.23 Å) and 12 Ta (3 at 3.05, 6 at 3.10 and 3 at 3.20 Å) [TaC₆ octahedron]. Al has 6 Ta at 2.83 Å and 6 Al at 3.10 Å [anticuboctahedron]. C1 has 6 Ta at 2.23 Å. C2 has 6 Ta (3 at 2.15 and 3 at 2.20 Å).", "Formation energy: −0.638 eV per atom, from bcc Ta (space group Im-3m), fcc Al (space group Fm-3m) and graphite (space group P6_3/mmc).", "Magnetism: no moments. No lower state came from starting with parallel spins.", "Band gap (revPBE+D3): none, so it is a metal. The density of states at the Fermi level, averaged over about 0.1 eV, is 0.34 per eV per atom."]}, "run_times": {"this_calculation": ["revPBE+D3 single point, 5 runs (16 atoms): from 5 s (242 k-points, light settings) to 16 s (242 k-points, spin-polarised, light settings) on 4 vCPUs, summing to 52 s.", "revPBE+D3 relaxation (16 atoms, 288 k-points, 6 steps): 19 s on 16 vCPUs (Intel Xeon).", "revPBE+D3 single point with band energies (16 atoms, 338 k-points, bands at 116 k-points): 7 s on 16 vCPUs (AMD EPYC).", "s-dftd3, D3 dispersion energies at several volumes (16 atoms): 1 s on 4 vCPUs (AMD EPYC).", "Together these used 10 vCPU-minutes."]}}